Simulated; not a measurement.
{"title": "A matched pair for the selective deposition of Mo: Mo(CO)₆, with HexSH as the inhibitor, on TiN(100) and on SiO₂", "precursor": "Mo(CO)₆ [hexacarbonylmolybdenum]", "inhibitor": "HexSH [hexanethiol]", "co-reactant": "H₂ [hydrogen]", "series": ["Selective deposition: each precursor, after HexSH [hexanethiol], on two surfaces. The first is bare TiN(100), and the second is amorphous SiO₂ with 4.1 OH per nm²", "Selective deposition: Mo(CO)₆ [hexacarbonylmolybdenum], after each inhibitor, on two surfaces. The first is bare TiN(100), and the second is amorphous SiO₂ with 4.1 OH per nm²"], "method": "Plane-wave PAW DFT, on periodic slabs. Learned potentials quenched any glass and proposed the poses and paths, and r²SCAN+rVV10 refined the lowest, so it gives the structures, bond lengths and charges. The other functionals' energies are single points on those structures, with hybrids only where the slab has a gap. A lower pose or path may exist, and only a few sorts of first reaction were searched. On a layer those were up to three sorts at what is left of the surface, and one attack on the inhibitor.", "known_errors": "Such calculations failed our test of whether they predict a measured selectivity. A kinetic rule, which we fixed beforehand, turned their energies into a call of growth on one surface, on the other, or with no selectivity. It was right for 22 of 50 published cases (44%), where always saying “no selectivity” is right for 25. Of the 25 selective cases it got 6 and had 3 backwards, and it called 9 of the other 25 selective. Where all the functionals agreed it was right for 19 of 38. On 24 further cases it got 11, as does that same guess. This tests the slabs, the energies and that rule together, and says nothing of any one energy's accuracy. The simpler comparisons of rates that are given here weren't tested themselves, and neither they nor the methods' agreement should be read as a forecast of whether or where a film grows. Each surface is one small, ideal patch, which is taken to stay as it is. A rate is that of the most reactive site that was found, however scarce, so a face with few such sites can seem as reactive as one with many. Steps, grain boundaries, dirt, later reactions, the precursor's decomposition in the gas and the growth of nuclei are left out, so a ratio of first steps' rates isn't a film's selectivity. This method's transition states missed our check against measurements: r²SCAN+rVV10 put 18 of 19, mostly of small molecules on silicon and metals, lower against the gas than experiments do, and was off by 0.38 eV on average (76% of their mean size, or 3.7 decades in a rate at 250 °C), and rev-vdW-DF2 by 0.30 eV (59%). A second check judged r²SCAN+rVV10's mean errors by pass marks that we fixed beforehand. Its measurements are mostly of small molecules, and its desorptions mostly of weakly bound ones, near 200 K. The 55 free-energy barriers to desorption from metals were 22% off, mostly too high, which passes, but is no better than guessing one value for all (rev-vdW-DF2 was 30% off, mostly too low, and misses). Without Au and Ag r²SCAN+rVV10's error is 32%, which would miss. The 31 on bare oxides and graphite were 18% off, which passes (rev-vdW-DF2 was 29% off, and misses). The 20 prefactors of desorption were 1.5 decades off, mostly too high, which only just passes, but is no better than guessing one value for all. The 16 free-energy barriers to a first reaction on metals were 26% off, mostly too low, which misses (rev-vdW-DF2 was 26% off, mostly too low, and misses). The 14 free-energy barriers to a layer's decomposition on metals were 51% off, mostly too high, which misses, and is no better than guessing one value for all (rev-vdW-DF2 was 50% off, and misses). The worst was four times too high, in a perfect layer that left its fragments no free site, and 3 more layers gave no value. The 10 chances that a precursor reacts at a collision were 4.2 decades off, too high in 8, which misses, and is no better than guessing one value for all (rev-vdW-DF2 was 4.0 decades off, too high in 8, and misses). About half of those references are our estimates from the dose that saturates a face, whereas the calculation is for its best site. The 12 chances that H₂ or CH₄ reacts at a collision with a metal were 1.6 decades off, too high in 12, which passes (rev-vdW-DF2 was 1.0 decades off, too high in 10, and passes). The 43 full layers' densities were 27% off, which misses. On metals the outcome was right for 42 of 43 molecules that react on heating, and 18 of 27 that leave whole, which misses. Another 5 of its slowest cases hadn't ended. No rate was checked for a precursor of Mo, Ru or Hf, on a native oxide, or for any precursor on a layer. The SiO₂ slab isn't in its lowest form. The values here count from the slab as it was prepared, unless they say otherwise.", "definitions": "Energies are electronic ones, in eV, with no zero-point term. A binding energy, a top and a reaction energy count from the surface and the molecule apart, and are negative where they lie lower. A reaction's top is its highest saddle, or what stands in for one, and its products may lie higher still. Its barrier is that top above the whole molecule's bound state, as it's given. No barrier was searched between that state and the gas or a path's start, so the desorption barrier is taken as the binding's size. A reaction's values are those of the site where its path was followed, and its product may lie lower at another. A table of the fastest reaction's rates takes each method's own fastest at each temperature. But on a layer each reaction's way in from the gas was followed too, and gives the top where it's the harder step. A layer's loss counts from the intact layer, with any co-reactant apart. It's that of one of the better-held molecules, so a weaker one may go sooner, and the last ones later. A method that has no value for it is given r²SCAN+rVV10's in the fates. Those and the uptakes are a freshly dosed layer's, before any co-reactant. A star marks what is bound to the surface, and ·H a molecule or ligand that has taken up a hydrogen.", "rates": {"about": "Rates are by transition-state theory, from each named method's energies on r²SCAN+rVV10's structures, with a value for each temperature. The spread is the range of the methods' logarithms. rev-vdW-DF2 and optB88-vdW are close kin, so their agreement shows little. Gases are ideal, with their translation, rigid rotation, symmetry number and spin. Calculated vibrations are r²SCAN+rVV10's harmonic ones, of the whole molecule and of the surface's light atoms that it engages. A small imaginary one counts as real, and any under 50 cm⁻¹ is raised to that. Estimated vibrations come from a rule of ours, which turns a gas's rigid motions into soft vibrations and is fitted to calculated ones, so their prefactors are only typical ones. On 919 calculated states, most of them outside that fit, it misses the free energy's thermal part by 12% on average (about 13-fold in a rate at 280 °C), and by far more with bulky ligands, so it's shifted to match a like calculated state where there is one. For a bulky precursor that is bonded or reacting on an insulator's layer, that shift instead comes from fits of ours to how tightly its structure is held, made on about 4,000 calculated states. With each face left out in turn, they miss those states' thermal part by 5% on average (about threefold in a rate at 250 °C). They're less sure in the most crowded states, and at a top that is no saddle. On a conductor's layer the same fits are used, and are less sure, since they were made on insulators. They're corrected there by half of their mean miss on the clean face, for that precursor or else for others. Every site is taken to cover 0.2 nm², to match the calculated one, to ignore its neighbours and to trap each molecule that strikes it while it's empty. Desorption follows from that by detailed balance. “At once” marks a constant over kT/h, about 10¹³ s⁻¹, where this theory fails and no spread is given. A reaction's rate is how fast an unreacted site is converted for good, if that were its only reaction. A product can fall back until its by-product leaves, or until a further step uses it up, which is assumed to take a second. Only the time that a site spends unreacted is counted, so a rate can exceed that step's. A layer's group that leaves as a molecule counts as lost only once it's in the gas. An H atom that splits off an arriving molecule on a metal is assumed not to return. The rate includes the wait for a molecule, so it can't exceed the collisions, and methods that all reach that limit may still differ on the barrier. Tunnelling, other conformers and a weakly bound molecule's free gliding are left out, so the spread isn't the whole error. These are single steps on an ideal face, and not rates of growth.", "celsius": [150, 250, 350], "pressures_Pa": {"precursor": 10, "inhibitor": 100, "co-reactant": 100}}, "surfaces": {"TiN(100)": {"is": "bare TiN(100)", "work_function_eV": {"r²SCAN+rVV10": 2.79}}, "SiO₂": {"is": "amorphous SiO₂ with 4.1 OH per nm²", "note": "This is one patch of 1.5 nm² of one glass, whose sites differ from each other and from other patches'. It has strained small rings, and hollows about 5 Å deep.", "slab's_band_edges_from_the_vacuum_eV": {"r²SCAN+rVV10": {"highest_filled": -8.15, "lowest_empty": -1.93}, "HSE06-D3(BJ)": {"highest_filled": -9.09, "lowest_empty": -1.75}}}}, "precursor_on_the_clean_surfaces": {"TiN(100)": {"whole_molecule": {"held_by": "2 bonds between its C and the face's Ti and 4 bonds between its O and the face's Ti", "shortest_distances_Å": {"its C to the face's Ti": 2.12, "its O to the face's Ti": 2.11}, "its_most_stretched_bond": "Mo–C, by 9%", "bader_charge_of_the_bound_molecule_e": -1.31, "binding_energy_eV": {"r²SCAN+rVV10": -1.66, "rev-vdW-DF2": -1.1, "optB88-vdW": -1.33, "spread": "0.56 eV (34%)"}, "vibrations": "calculated", "desorption": {"log10_prefactor_per_second_at_250_C": 19.5, "log10_rate_constant_per_second": {"r²SCAN+rVV10": [0.3, 4.0, 6.5], "rev-vdW-DF2": [7.0, 9.4, 11.0], "optB88-vdW": [4.2, 7.2, 9.1], "spread": [6.7, 5.4, 4.5]}}}, "fastest_reaction_by_r²SCAN+rVV10_at_250_C": {"equation": "Mo(CO)₆ → Mo(CO)₅* + CO* (one of its paths)", "doubts": ["Some of these results are doubtful; see the notes after them."], "sort": "scission of its Mo–CO bond", "lengths_at_its_top_Å": {"Mo–C, parting": 2.5}, "bader_charge_of_the_gas's_atoms_at_its_end_e": -1.59, "reaction_energy_eV": {"r²SCAN+rVV10": -2.49, "rev-vdW-DF2": -1.81, "optB88-vdW": -2.11, "spread": "0.68 eV (27%)"}, "vibrations": "calculated", "log10_prefactor_per_second_at_250_C": 13.7, "notes_on_the_results": {"doubts": ["Its saddle is DFT's version of a proposed path's top, and wasn't joined to the reactants and the product, so a higher one may lie on the way.", "Its reaction energy is that of a lower form of the product, to which no way was calculated."]}}, "other_reactions": [{"equation": "Mo(CO)₆ → MoC₆O₆*, with new covalent bonds", "no_result": "DFT followed it, but its top, its product or its rate was unsound, so its values are left out. As calculated it wasn't clearly faster than those that are given, though it might be."}, {"equation": "Mo(CO)₆ → Mo(CO)₅* + CO* (one of its paths)", "doubts": ["Some of these results are doubtful; see the notes after them."], "r²SCAN+rVV10": {"reaction_energy_eV": -2.49}, "notes_on_the_results": {"doubts": ["Its saddle is very loose, or another motion's.", "Its reaction energy is that of a lower form of the product, to which no way was calculated."]}}]}, "SiO₂": {"cell": "1.45 nm², 101 atoms before the gas, 1×1 k-points and 540 eV", "whole_molecule": {"held_by": "2 hydrogen bonds between its O and the face's H", "shortest_distances_Å": {"its O to the face's H": 1.9}, "bader_charge_of_the_bound_molecule_e": 0.0, "binding_energy_eV": {"r²SCAN+rVV10": -0.76, "rev-vdW-DF2": -0.64, "optB88-vdW": -0.95, "HSE06-D3(BJ)": -0.89, "ωB97M-V": -0.78, "spread": "0.31 eV (41%)"}, "vibrations": "calculated", "desorption": {"log10_prefactor_per_second_at_250_C": 17.6, "log10_rate_constant_per_second": {"r²SCAN+rVV10": [9.9, 11.4, 12.3], "rev-vdW-DF2": [11.3, 12.5, "at once"], "optB88-vdW": [7.5, 9.5, 10.8], "HSE06-D3(BJ)": [8.3, 10.1, 11.3], "ωB97M-V": [9.6, 11.1, 12.2], "spread": [3.8, 3.0, null]}}}, "fastest_reaction_by_r²SCAN+rVV10_at_250_C": {"equation": "Mo(CO)₆ → Mo(CO)₅* + CO", "sort": "loss of its CO to the gas", "lengths_at_its_top_Å": {"Mo–C, parting": 3.02, "Mo–O, forming": 2.88}, "reaction_energy_with_the_by_product_in_the_gas_eV": {"r²SCAN+rVV10": 0.25, "rev-vdW-DF2": 0.41, "optB88-vdW": 0.06, "HSE06-D3(BJ)": 0.16, "ωB97M-V": 0.05, "spread": "0.36 eV (144%)"}, "desorption_barrier_of_the_by_product_eV": {"r²SCAN+rVV10": 0.11, "rev-vdW-DF2": 0.09, "optB88-vdW": 0.14, "HSE06-D3(BJ)": 0.12, "ωB97M-V": 0.11, "spread": "0.05 eV (45%)"}, "vibrations": "calculated", "log10_prefactor_per_second_at_250_C": 13.3}}}, "inhibitor_on_the_clean_surfaces": {"TiN(100)": {"doubts": ["Some of these results are doubtful; see the notes after them."], "whole_molecule": {"held_by": "1 bond between its S and the face's Ti", "shortest_distances_Å": {"its S to the face's Ti": 2.69}, "bader_charge_of_the_bound_molecule_e": -0.07, "binding_energy_eV": {"r²SCAN+rVV10": -1.31, "rev-vdW-DF2": -1.12, "optB88-vdW": -1.32, "spread": "0.20 eV (15%)"}, "vibrations": "calculated", "desorption": {"log10_prefactor_per_second_at_250_C": 18.5, "log10_rate_constant_per_second": {"r²SCAN+rVV10": [3.9, 6.7, 8.6], "rev-vdW-DF2": [6.1, 8.5, 10.1], "optB88-vdW": [3.8, 6.6, 8.5], "spread": [2.3, 1.9, 1.6]}}}, "fastest_reaction_by_r²SCAN+rVV10_at_250_C": {"equation": "HexSH → C₆H₁₃S* + H*, by S–H scission, with the H going to the face's N", "doubts": ["Some of these results are doubtful; see the notes after them."], "sort": "scission of its S–H bond at the face's N", "lengths_at_its_top_Å": {"S–H, parting": 1.56, "H–N, forming": 1.45}, "bader_charge_of_the_gas's_atoms_at_its_end_e": -0.29, "vibrations": "calculated", "log10_prefactor_per_second_at_250_C": 12.8, "notes_on_the_results": {"doubts": ["By r²SCAN+rVV10 at 250 °C its H could return within a second, so its rate holds only if that H is carried off."]}}, "other_reactions": [{"equation": "HexSH → C₆H₁₃S* + H*, by S–H scission, on the face's metal atoms", "doubts": ["Some of these results are doubtful; see the notes after them."], "notes_on_the_results": {"doubts": ["On its path the molecule comes near its periodic image, so the values include that contact.", "Its reaction energy is that of a lower form of the product, to which no way was calculated."]}}, {"equation": "HexSH → SH* + C₆H₁₃*", "doubts": ["Some of these results are doubtful; see the notes after them."], "notes_on_the_results": {"doubts": ["On its path the molecule comes near its periodic image, so the values include that contact."]}}], "notes_on_the_results": {"doubts": ["The bound molecule comes within 2.3 Å of its periodic image, so its energy includes that contact."]}}, "SiO₂": {"cell": "1.45 nm², 101 atoms before the gas, 1×1 k-points and 540 eV", "whole_molecule": {"held_by": "2 hydrogen bonds between its S and the face's H", "shortest_distances_Å": {"its S to the face's H": 2.21}, "bader_charge_of_the_bound_molecule_e": 0.09, "binding_energy_eV": {"r²SCAN+rVV10": -1.04, "rev-vdW-DF2": -0.99, "optB88-vdW": -1.29, "HSE06-D3(BJ)": -1.16, "ωB97M-V": -1.05, "spread": "0.30 eV (29%)"}, "vibrations": "calculated", "desorption": {"log10_prefactor_per_second_at_250_C": 17.9, "log10_rate_constant_per_second": {"r²SCAN+rVV10": [6.9, 9.0, 10.4], "rev-vdW-DF2": [7.5, 9.6, 10.9], "optB88-vdW": [3.9, 6.6, 8.4], "HSE06-D3(BJ)": [5.4, 7.8, 9.4], "ωB97M-V": [6.8, 8.9, 10.4], "spread": [3.6, 3.0, 2.5]}}}, "fastest_reaction_by_r²SCAN+rVV10_at_250_C": {"equation": "OH* + HexSH → C₆H₁₃S* + H₂O", "sort": "condensation of its S–H with the face's O–H group", "lengths_at_its_top_Å": {"S–H, parting": 2.88, "Si–O, parting": 2.25, "H–O, forming": 0.98, "Si–S, forming": 2.16}, "reaction_energy_with_the_by_product_in_the_gas_eV": {"r²SCAN+rVV10": 0.34, "rev-vdW-DF2": 0.29, "optB88-vdW": 0.1, "HSE06-D3(BJ)": 0.15, "ωB97M-V": 0.29, "spread": "0.24 eV (71%)"}, "desorption_barrier_of_the_by_product_eV": {"r²SCAN+rVV10": 0.38, "rev-vdW-DF2": 0.35, "optB88-vdW": 0.39, "HSE06-D3(BJ)": 0.36, "ωB97M-V": 0.36, "spread": "0.04 eV (11%)"}, "vibrations": "calculated", "log10_prefactor_per_second_at_250_C": 12.3}, "other_reactions": [{"equation": "HexSH → C₆H₁₃S* + H*, by S–H scission, opening one of the face's Si–O bonds", "doubts": ["Some of these results are doubtful; see the notes after them."], "notes_on_the_results": {"doubts": ["At 250 °C its product mostly falls back.", "One of its bonds parts where no saddle was located, so its saddle is that of another stage.", "A path with a saddle 0.16 eV lower was passed over, for its poorer product or its other stages."]}}]}}, "inhibitor_layers": {"TiN(100)": {"form": "a layer of C₆H₁₃S from HexSH, held by S–Ti bonds (HexSH → C₆H₁₃S* + ½ H₂)", "doubts": ["Some of these results are doubtful; see the notes after them."], "molecules_in_the_cell": 10, "molecules_per_nm2": 5.6, "height_Å": 9.9, "bonds_to_the_face": {"S–Ti": {"for_each_molecule": 2.0, "mean_Å": 2.61}}, "share_of_the_face_hidden_from_above": 1.0, "widest_opening_from_above_Å": 0.0, "widest_opening_with_one_missing_Å": 1.3, "energy_of_adding_the_first_eV": {"r²SCAN+rVV10": -1.79, "rev-vdW-DF2": -1.51, "optB88-vdW": -1.72, "spread": "0.28 eV (16%)"}, "loss_by_heat": {"equation": "2 C₆H₁₃S* → C₁₂H₂₆S* + S*", "doubts": ["Some of these results are doubtful; see the notes after them."], "reaction_energy_eV": {"r²SCAN+rVV10": 1.03, "rev-vdW-DF2": 1.02, "optB88-vdW": 0.97, "spread": "0.06 eV (6%)"}, "vibrations": "calculated and estimated", "log10_rate_of_crossing_its_top_per_molecule_per_second": {"r²SCAN+rVV10": [-11.3, -6.6, -3.3], "rev-vdW-DF2": [-10.1, -5.6, -2.5], "optB88-vdW": [-9.2, -4.8, -1.9], "spread": [2.1, 1.8, 1.4]}, "notes_on_the_results": {"doubts": ["By r²SCAN+rVV10 at 250 °C its product mostly falls back, so its rate of crossing is an upper limit on its decomposing by this path.", "A stretch of its way has no located saddle, and a higher one may lie there.", "Bonds other than its own changed too, and the energies include that.", "In 2 C₆H₁₃S* → C₁₂H₂₆S* + S* nothing was followed to the gas. Its products lie where the path ended, which may be far above their lowest places. So the molecule may decompose nearly as fast as it crosses that top."]}}, "loss_by_H₂": {"equation": "C₆H₁₃S* + H₂ → HexSH + H* (one of its paths)", "doubts": ["Some of these results are doubtful; see the notes after them."], "note": "In r²SCAN+rVV10 its top is crossed far faster than this, and the rate is set by the escape of what leaves.", "reaction_energy_with_the_by_product_adsorbed_eV": {"r²SCAN+rVV10": 0.99, "rev-vdW-DF2": 1.02, "optB88-vdW": 0.99, "spread": "0.03 eV (3%)"}, "reaction_energy_with_the_by_product_in_the_gas_eV": {"r²SCAN+rVV10": 2.23, "rev-vdW-DF2": 2.02, "optB88-vdW": 2.37, "spread": "0.35 eV (16%)"}, "vibrations": "calculated", "log10_rate_per_molecule_per_second": {"r²SCAN+rVV10": [-15.4, -10.4, -7.1], "rev-vdW-DF2": [-12.9, -8.6, -6.3], "optB88-vdW": [-17.0, -11.7, -8.1], "spread": [4.1, 3.1, 1.8]}, "notes_on_the_results": {"doubts": ["A stretch of its way has no located saddle, and a higher one may lie there.", "This is of H₂'s binding. No bound state of the whole molecule was found."]}}, "notes_on_the_results": {"doubts": ["The program warned of the cell with 11 molecules (density in vacuum)."]}}, "SiO₂": {"form": "a layer of C₆H₁₃S from HexSH, held by S–Si bonds, in place of some of the face's OH (HexSH + OH* → C₆H₁₃S* + H₂O)", "molecules_in_the_cell": 5, "molecules_per_nm2": 3.4, "height_Å": 5.7, "bonds_to_the_face": {"S–Si": {"for_each_molecule": 1.0, "mean_Å": 2.11}}, "share_of_the_face_hidden_from_above": 1.0, "widest_opening_from_above_Å": 0.2, "widest_opening_with_one_missing_Å": 3.3, "face's_protons_left_in_the_cell": {"O–H": 1}, "energy_of_adding_the_first_eV": {"r²SCAN+rVV10": -0.01, "rev-vdW-DF2": -0.03, "optB88-vdW": -0.29, "HSE06-D3(BJ)": -0.21, "ωB97M-V": -0.08, "spread": "0.28 eV"}, "notes_on_the_results": {"doubts": ["By r²SCAN+rVV10 this form wouldn't be taken up in 100 s at 100 Pa and then stay for a second, between 100 and 300 °C, so the layer may not form.", "At 200 °C, with the inhibitor at 100 Pa and what it gives off at 0.1 Pa, this layer's free energy is about 1.2 eV a cell above that of a layer of 1 molecule, by r²SCAN+rVV10 and a lone molecule's thermal terms. So it would fill only with more of the inhibitor, or less of that gas."]}}}, "precursor_on_a_full_layer": {"TiN(100)": {"cell": "1.78 nm², with 360 atoms in the slab and its layer, 2×2 k-points and a cutoff of 540 eV", "not_searched": ["The clean face's reaction Mo(CO)₆ → MoC₆O₆*, with new covalent bonds wasn't searched here."], "whole_molecule": {"held_by": "no bond or hydrogen bond, going by distances", "shortest_distances_Å": {"its O to an inhibitor's H": 2.53}, "height_of_its_Mo_above_the_undisturbed_layer's_highest_heavy_atom_Å": 4.0, "bader_charge_of_the_bound_molecule_e": -0.02, "binding_energy_eV": {"r²SCAN+rVV10": -0.31, "rev-vdW-DF2": -0.25, "optB88-vdW": -0.43, "spread": "0.18 eV (58%)"}, "vibrations": "estimated", "desorption": {"log10_rate_constant_per_second": {"r²SCAN+rVV10": ["at once", "at once", "at once"], "rev-vdW-DF2": ["at once", "at once", "at once"], "optB88-vdW": [12.7, "at once", "at once"]}}}}, "SiO₂": "It wasn't calculated, since this layer isn't shown to stay at any of these temperatures, by any of the methods."}, "precursor_on_a_layer_with_one_molecule_missing": {"TiN(100)": {"cell": "1.78 nm², with 340 atoms in the slab and its layer, 2×2 k-points and a cutoff of 540 eV", "not_searched": ["The clean face's reaction Mo(CO)₆ → MoC₆O₆*, with new covalent bonds wasn't searched here."], "whole_molecule": {"held_by": "no bond or hydrogen bond, going by distances", "shortest_distances_Å": {"its C to an inhibitor's H": 2.68}, "height_of_its_Mo_above_the_undisturbed_layer's_highest_heavy_atom_Å": 2.2, "bader_charge_of_the_bound_molecule_e": -0.02, "binding_energy_eV": {"r²SCAN+rVV10": -0.55, "rev-vdW-DF2": -0.43, "optB88-vdW": -0.71, "spread": "0.28 eV (51%)"}, "vibrations": "estimated", "desorption": {"log10_prefactor_per_second_at_250_C": 16.4, "log10_rate_constant_per_second": {"r²SCAN+rVV10": [11.2, 12.2, 12.9], "rev-vdW-DF2": [12.6, "at once", "at once"], "optB88-vdW": [9.3, 10.7, 11.6], "spread": [3.3, null, null]}}}}, "SiO₂": "It wasn't calculated, since this layer isn't shown to stay at any of these temperatures, by any of the methods."}, "comparison": {"about": "These are calculated steps on ideal slabs, and no forecast of whether or where a film grows, even where the methods agree. A rule that we built on such steps called 22 of 50 published cases of selective deposition rightly (44%), where always saying “no selectivity” gets 25. What follows comes from the same states as the rates above. The precursor's uptake is how often an empty site gains it for at least a second. Where the bound molecule stays that long, every collision is assumed to count, less any that a calculated saddle before that state turns back. Otherwise it's the collisions times the chance of its likeliest reaction that leaves its central atom there. It has a range where a product can fall back or carry that atom off, or where the whole molecule, if it ignored its neighbours, would fill most sites but leaves within a second, as the further step that uses that state up takes a second or no time. Where r²SCAN+rVV10 has a by-product leave within that second, its calculated exit is the further step, and gives no range. By our own criterion the inhibitor stays where a lone molecule takes the layer's form within 100 s at 100 Pa, and then can't return to the gas within a second. A form that loses an H to a metal, or an acidic one to a bare metallic nitride's N or a metal's adsorbed O (whose hop to the metal is assumed), stays instead unless it's over 0.2 eV uphill in free energy, with that H adsorbed or gone as H₂ at 0.1 Pa, and always where we lack the H's energy. The layer is then taken to be complete, unless heat removes one of its molecules, or takes one over the top of a scission on a metal (other than a β hydrogen's), within a second, which may only thin it, and the precursor then has no rate. Nor has it where a form that wouldn't last crosses such a top, or loses one of two fragments other than H, sooner than it returns to the gas. Otherwise, where no form stays the surface is taken to be clean, though a few molecules may still break there, and where only another form does, whose layer wasn't calculated, the precursor has no rate. A layer is full by our own cut-off on what a further molecule gains, and a missing molecule's site is as it was before the inhibitor came. Further bonds, cross-links and reactions of a molecule's leftover ligands are left out, and only a few sorts of loss were searched. A form that has given off a by-product is assumed not to return, though on a hydroxylated oxide it might, by taking a neighbouring OH's proton.", "the_inhibitor's_fate": {"TiN(100)": {"r²SCAN+rVV10": ["stays", "stays", "stays"], "rev-vdW-DF2": ["stays", "stays", "stays"], "optB88-vdW": ["stays", "stays", "stays"]}, "SiO₂": {"r²SCAN+rVV10": ["reacts too slowly to stay", "reacts too slowly to stay", "reacts too slowly to stay"], "rev-vdW-DF2": ["reacts too slowly to stay", "reacts too slowly to stay", "reacts too slowly to stay"], "optB88-vdW": ["reacts too slowly to stay", "reacts too slowly to stay", "reacts too slowly to stay"], "HSE06-D3(BJ)": ["reacts too slowly to stay", "reacts too slowly to stay", "reacts too slowly to stay"], "ωB97M-V": ["reacts too slowly to stay", "reacts too slowly to stay", "reacts too slowly to stay"]}}, "log10_of_the_precursor's_uptake_on_TiN(100)_over_that_on_SiO₂": {"without the inhibitor": {"r²SCAN+rVV10": [9.9, 8.8, 7.8], "rev-vdW-DF2": [11.5, "7.5 to 9.5", "3.9 to 7.8"], "optB88-vdW": [7.1, 6.4, "3.2 to 6.1"], "spread": [4.4, 3.1, 4.6]}}, "at_250_C": {"the inhibitor": "By r²SCAN+rVV10, on TiN(100) the inhibitor stays, and on SiO₂ it reacts too slowly to stay. On TiN(100) the layer's form lasts only if the H that it loses is carried off.", "without the inhibitor": "By r²SCAN+rVV10, on TiN(100) the precursor is taken up by reacting (Mo(CO)₆ → Mo(CO)₅* + CO* (one of its paths)), at about 10^4 s⁻¹. On TiN(100) part of that reaction's way has no calculated top, so the rate may be too high. On SiO₂ the precursor is taken up by reacting (Mo(CO)₆ → Mo(CO)₅* + CO), at about 10^-5 s⁻¹. Its calculated uptake is at least tenfold faster on TiN(100) by all 3 methods."}}, "run_times": {"about": "Measured hours of all the calculations that this pair draws on, most of which other records share. A card is a GPU.", "programs": ["dft", "dft", "PET-MAD-S 1.6.0", "dft-python", "simple-dftd3 1.7"], "r²SCAN+rVV10": {"core_hours": 3578.29}, "rev-vdW-DF2": {"core_hours": 277.2}, "optB88-vdW": {"core_hours": 278.97}, "HSE06-D3(BJ)": {"core_hours": 0.09, "card_hours": 0.1}, "ωB97M-V": {"core_hours": 0.25, "card_hours": 0.23}, "searches, and other runs": {"core_hours": 1275.91, "card_hours": 0.29}}}